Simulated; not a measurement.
{"formula": "CsKCdF4", "space_group": "I4mm", "property": "refractive index and optical absorption", "method": {"name": "r²SCAN by independent particles, moved to HSE06's gap, without excitons, local fields, phonons or spin–orbit coupling", "program": "dft", "known_error": "In our tests on 54 crystals with direct gaps over 1.2 eV, it missed the refractive index measured below the gap by 3% on average, while Abbe numbers were about a quarter too high, and absorption near the edge was often only half the measured."}, "notes": ["The onsets rest on HSE06's gap, which is too narrow in such halides, and leave out excitons, which lower a real edge and so take back part of that error. In our tests on five, that gap lay from 1.5 eV under the measured edge of absorption to 0.3 above it.", "The remaining notes are on the crystal's structure and ground state.", "The gap of a halide in r²SCAN is typically 25 to 35% too narrow, by our tests."], "values": {"refractive_index_at_long_wavelengths": 1.49, "electronic_permittivity": 2.21, "refractive_index_at_589_nm": 1.5, "refractive_index_at_589_nm_by_polarisation": {"across c": 1.49, "along c": 1.5}, "birefringence_at_long_wavelengths": 0.006, "birefringence_at_589_nm": 0.006, "abbe_number": 75, "onset_of_direct_absorption_at_1_per_μm_eV": 6.98, "onset_above_band_gap_eV": 0.97, "onset_of_direct_absorption_at_10_per_μm_eV": 7.52, "direct_absorption_at_589_nm_per_μm": 0, "efficiency_of_an_ideal_solar_cell_0.5_μm_thick_by_direct_absorption_percent": 0.0}, "structure": {"cell": {"a": 4.428, "c": 14.052}, "sites": [["Cs", "2a", 0, 0, 0], ["K", "2a", 0, 0, 0.2879], ["Cd", "2a", 0, 0, 0.6475], ["F", "2a", 0, 0, 0.4888], ["F", "2a", 0, 0, 0.8034], ["F", "4b", 0, 0.5, 0.1574]], "relaxed_in": "r²SCAN", "starting_structure": "a calculated one from the Alexandria database"}, "ground_state": {"method": "r²SCAN", "program": "dft", "energy_above_hull_meV_per_atom": 32, "magnetic_order": "none"}, "notes_on_the_results": {"notes": ["Every transition is moved up by 1.29 eV, which makes the least direct gap 6.92 eV, as in HSE06. The band gap in HSE06 is 6.01 eV, and without phonons nothing is absorbed between the two.", "The transition across r²SCAN's least direct gap, at Γ, is weak: its Kane energy 2|p|²/m is 0.03 eV, as a mean over polarisations (0.04 across c and 0.00 along c). That is summed over the 2 transitions within about 0.03 eV of the lowest. The first transition at that point whose mean Kane energy is 1 eV or more lies 0.14 eV higher.", "The polarisations' onsets lie close together: their spread, from where one reaches 1 per μm to where all do, is 0.06 eV.", "Up to 14 eV, the mean ε₂, smoothed by 0.1 eV, has peaks of 1.2 at 9.7 eV, 1.2 at 10.4 eV, 1.5 at 11.0 eV and 1.3 at 12.5 eV."]}, "run_times": {"this_property": ["HSE06 single point with band energies (7 atoms, 75 k-points, bands at 3 k-points): 9 s on 16 vCPUs (Intel Xeon).", "r²SCAN single point with independent-particle optics (7 atoms, 147 k-points, 63 bands, k·p interpolation between the k-points): 28 s on 4 vCPUs (Intel Xeon).", "r²SCAN single point with independent-particle optics (7 atoms, 147 k-points, 1 k-point for the optics, 19 empty bands): 13 s on 4 vCPUs (Intel Xeon).", "Together these used 5.1 vCPU-minutes."]}}